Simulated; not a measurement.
{"formula": "Hf3O3N2", "space_group": "Cm", "property": "point defect", "of": {"defect": "Al on Hf's site", "site": ["Hf", "2a", 0.7263, 0, 0.8844]}, "method": {"name": "DD-RSH-CAM supercell at one k-point, with the atoms held where r²SCAN left them after a search in PBEsol, and corrected for its size", "program": "VASP 6.6.1, with our DFT code for the band gap and the permittivities, and pydefect 0.10.1 for the correction", "known_error": "Four deep acceptors' levels were 0.4 to 1.2 eV deeper than measured."}, "notes": ["Charges from +1 to −1 were calculated, in a supercell of 80 atoms whose images lie 10.6 Å apart. There, at one mean-value k-point, away from Γ, VASP relaxed ten defect structures with PBEsol, and then, with r²SCAN, the best at each charge that the defect held. A relaxation stops, often at its first step in the second functional, once it is predicted to gain under 4 meV more in the first or 8 meV in the second, and that gain is counted. One that runs out of steps may have up to 50 meV left. The size correction (after Kumagai and Oba) uses a static permittivity of 13 to 22 by axis. Of three sites it is on the one that is lowest at a charge of −1, by 0.07 and 0.11 eV in PBEsol. Its other charges were started only there, and on another site its levels may differ. Of the six sites that Hf has, only three were calculated.", "The remaining notes are on the crystal's structure and ground state.", "The gap in r²SCAN is typically 20 to 30% too narrow, by our tests."], "caution": "Some of these results are doubtful; see the notes after them.", "values": {"stable_charges": null, "transition_levels": null}, "structure": {"cell": {"a": 10.568, "b": 3.988, "c": 10.609, "beta": 90.64}, "sites": [["Hf", "2a", 0, 0, 0], ["Hf", "2a", 0.0063, 0, 0.3844], ["Hf", "2a", 0.055, 0, 0.6908], ["Hf", "2a", 0.6798, 0, 0.1912], ["Hf", "2a", 0.7188, 0, 0.4992], ["Hf", "2a", 0.7263, 0, 0.8844], ["O", "2a", 0.1095, 0, 0.1823], ["O", "2a", 0.5532, 0, 0.0202], ["O", "2a", 0.6149, 0, 0.6883], ["O", "2a", 0.8179, 0, 0.3276], ["O", "2a", 0.9054, 0, 0.8198], ["O", "2a", 0.9073, 0, 0.5551], ["N", "2a", 0.1588, 0, 0.8652], ["N", "2a", 0.1623, 0, 0.5205], ["N", "2a", 0.5637, 0, 0.3606], ["N", "2a", 0.8168, 0, 0.0552]], "relaxed_in": "r²SCAN", "starting_structure": "a calculated one from the Alexandria database"}, "ground_state": {"method": "r²SCAN", "program": "our DFT code", "energy_above_hull_meV_per_atom": 58, "magnetic_order": "none"}, "notes_on_the_results": {"notes": ["VASP then ran DD-RSH-CAM on three of the defect's structures and on the perfect cell, with the atoms held. Those are the states that were stable in r²SCAN or might become so, and the hybrid hasn't tested any other charge. The valence-band top is the perfect cell's highest level, moved by r²SCAN's step from its k-point to the true top, and the gap of 5.4 eV is DD-RSH-CAM's by our DFT code. These values leave out spin–orbit coupling, which narrows the ground state's gap by 0.02 eV. DD-RSH-CAM's share of exact exchange falls from 100% at short range to 20% at long range, which is the inverse of the crystal's electronic permittivity, and is half way between at 0.3 Å. Where a band edge is made of d levels whose shell isn't full, DD-RSH-CAM's gap can be far too wide: by 1 to 3 eV in the monoxides from MnO to NiO (Liu et al., 2020, J. Phys.: Condens. Matter 32, 015502). In our tests it is 0.7 eV too wide in TiO₂, whose shell is empty, and in LiCoO₂, whose cobalt has no moment, it is 6.5 eV where HSE06 gives 4.2.", "Its levels in DD-RSH-CAM aren't settled, since not every run finished soundly.", "Counting from the valence-band top, the study from r²SCAN's energies, in HSE06's gap of 4.5 eV, has (0/−1) at 0.95 eV. That puts (0/−1) 3.60 eV below HSE06's conduction-band bottom.", "These further numbers aren't settled. By DD-RSH-CAM's own states, at 0 and −1, (0/−1) lies 1.61 eV above the valence-band top.", "The remaining notes are on the crystal's structure and ground state.", "The crystal lies 58 meV per atom above another structure of this formula, one from our own calculations in space group Cmc2_1."]}, "run_times": {"this_property": ["Our DFT code, r²SCAN DFPT permittivity and Born charges with their ground state (16 atoms, 48 k-points, further k-points of its own for the field's response): 47 s on 16 vCPUs (Intel Xeon).", "Our DFT code, RPA@r²SCAN dielectric matrix at one q-point with its ground state (16 atoms, 3 k-points, 933 empty bands, 150 eV screening cutoff): 44 s on 16 vCPUs (Intel Xeon).", "Our DFT code, DD-RSH-CAM single point (16 atoms, 24 k-points): 2.1 min on 16 vCPUs (Intel Xeon).", "Our DFT code, DD-RSH-CAM's screened stand-in single point with band energies (16 atoms, 24 k-points, bands at 5 k-points): 2.2 min on 16 vCPUs (Intel Xeon).", "Our DFT code, r²SCAN single point (16 atoms, 48 k-points): 26 s on 4 vCPUs (Intel Xeon).", "Our DFT code, HSE06 single point with band energies (16 atoms, 24 k-points, bands at 5 k-points): 3.0 min on 16 vCPUs (Intel Xeon).", "Our DFT code, r²SCAN single point with band energies (16 atoms, 96 k-points, bands at 4 k-points): 47 s on 4 vCPUs (Intel Xeon).", "Our DFT code, r²SCAN DFPT Γ-point phonons, permittivity and Born charges with their ground state (16 atoms, 48 k-points, further k-points of its own for the field's response): 94 s on 16 vCPUs (Intel Xeon).", "pydefect, finite-size charge corrections, 11 runs: 2 to 4 s each on 4 vCPUs, summing to 29 s.", "Its runs, timed or not, include those on the perfect crystal, and the semilocal search for the defect's structures."]}}